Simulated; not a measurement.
{"formula": "Mn2O3F", "space_group": "Amm2", "property": "relaxed structure and formation energy", "method": {"name": "r²SCAN+U (U = 1.7 eV on Mn)", "program": "dft", "known_error": "On oxides and halides with a U in our tests, it missed measured formation enthalpies by 0.03 eV per atom and volumes by 1% on average. Its competing phases and elements may have used any of our builds. Put on one zero, their energies agreed within 0.13 meV per atom in nine of ten, but about one magnetic run in fifty ended in another state."}, "notes": ["A learned potential took the relaxation's first steps, and DFT finished it. No distortion of lower symmetry was looked for, except any that an order of spins or orbitals brings, so the crystal may be unstable against one.", "The hull is built from a list of measured and predicted phases of these elements, in the same method. Most of those were relaxed by a learned potential and then loosely by DFT, which in a few left the potential's cell as it was.", "The energies of the metals with a U, and of O₂, F₂ and Cl₂, each have a shift that is fitted to measured formation enthalpies.", "In our tests on fluorides of Cr and Co, the method favoured the metal's higher valence by about 0.2 eV per metal atom, which bears on the energy above the hull.", "A label such as Mn1 counts that element's sites, in the structure's order.", "The formation energy is relative to Mn's fitted energy, O₂'s fitted energy and F₂'s fitted energy.", "Its gap is called direct or indirect in the zone of the magnetic cell, which is twice as large as the crystal's primitive cell and folds its bands.", "In our tests on oxides, the gap in r²SCAN with a U missed measured ones by 0.5 eV on average, and was about as often too wide as too narrow.", "r²SCAN+U can choose the wrong magnetic order, or give one to a crystal that really has none."], "caution": "Some of these results are doubtful; see the notes after them.", "structure": {"cell": {"a": 2.887, "b": 6.184, "c": 6.99}, "sites": [["Mn", "2a", 0, 0, 0], ["Mn", "2b", 0.5, 0, 0.4695], ["O", "2a", 0, 0, 0.3043], ["O", "4e", 0.5, 0.1989, 0.9854], ["F", "2a", 0, 0, 0.6619]], "relaxed_in": "r²SCAN+U (U = 1.7 eV on Mn)", "before_relaxation": {"source": "a calculated one from the Materials Project", "space_group": "Amm2", "cell": {"a": 3.012, "b": 6.303, "c": 6.79}, "sites": [["Mn", "2a", 0, 0, 0], ["Mn", "2b", 0.5, 0, 0.4716], ["O", "2a", 0, 0, 0.2941], ["O", "4e", 0.5, 0.1951, 0.9907], ["F", "2a", 0, 0, 0.6807]]}}, "values": {"formation_energy_eV_per_atom": -2.081, "energy_above_hull_meV_per_atom": 34, "band_gap_eV": 0.64, "gap_is_direct": false, "least_direct_gap_eV": 1.18, "density_g_per_cm3": 4.71, "volume_Å3_per_atom": 10.4, "magnetic_order": "antiferromagnetic", "kind_of_order_is_decided_in_this_method": true, "net_moment_μB_per_formula_unit": 0.0, "dimensions_of_bonding": 3, "is_polar": true, "nearest_neighbours_Å": {"Mn–O": 1.85, "Mn–F": 1.97}, "neighbours": {"Mn1": "5 O (4 at 1.90 and 1 at 2.13 Å) and 1 F at 2.36 Å [MnO₅F octahedron, uneven bonds, angles 81 to 99°]", "Mn2": "4 O (2 at 1.85 and 2 at 1.87 Å) and 2 F at 1.97 Å [MnO₄F₂ octahedron, angles 82 to 103°]", "O1": "3 Mn (2 at 1.85 and 1 at 2.13 Å, the nearest two 103° apart)", "O2": "3 Mn (1 at 1.87 and 2 at 1.90 Å)", "F": "3 Mn (2 at 1.97 and 1 at 2.36 Å, the nearest two 94° apart)"}, "shortest_distances_of_other_pairs_Å": {"Mn–Mn": 2.89}, "lowest_mixture_of_other_formulas": [{"formula": "MnO2", "space_group": "P4_2/mnm", "share_of_atoms": 0.75, "formation_energy_eV_per_atom": -1.836, "structure_is_from": "the Materials Project"}, {"formula": "MnF2", "space_group": "P4_2/mnm", "share_of_atoms": 0.25, "formation_energy_eV_per_atom": -2.953, "structure_is_from": "the Materials Project"}], "energy_above_that_mixture_meV_per_atom": 34}, "notes_on_the_results": {"notes": ["Through its 5 O and 1 F, Mn1 shares edges with 2 Mn, and corners with 8 Mn (Mn–O/F–Mn 129 to 133°). Through its 4 O and 2 F, Mn2 shares edges with 2 Mn, and corners with 8 Mn (Mn–O/F–Mn 129 to 133°).", "Another structure of this formula, one from the Materials Project in space group Imma, lies 1 meV per atom above the crystal, which counts as a tie, and its volume is about 4% smaller.", "Occupations of the d shells' natural orbitals, out of 1 for each spin, with U = 1.7 eV on Mn: Mn1, majority 0.99 × 3, 0.93, 0.44 and minority 0.27, 0.12, 0.10, 0.08, 0.07; Mn2, majority 0.99 × 3, 0.54, 0.49 and minority 0.30, 0.25, 0.17, 0.13, 0.08.", "The electrons with a U may settle in several states, and this is the lowest that a search found in this cell."]}, "run_times": {"relaxation_and_ground_state": ["The learned potential PET-OMat, first guess at the structure, which DFT may not use (6 atoms): 11 s on 4 vCPUs (AMD EPYC).", "r²SCAN+U single point, 18 runs (spin-polarised): from 9 s (6 atoms, 144 k-points) to 30 s (12 atoms, 320 k-points) on 4 vCPUs (AMD EPYC), summing to 4.6 min.", "r²SCAN+U single point, 3 runs (spin-polarised, light settings): from 11 s (12 atoms, 192 k-points) to 17 s (24 atoms, 96 k-points) on 16 vCPUs (AMD EPYC), summing to 42 s.", "r²SCAN+U search for the lowest filling of the orbitals, 2 runs (spin-polarised, light settings): 10 s (6 atoms, 54 k-points) and 15 s (12 atoms, 45 k-points) on 4 vCPUs (AMD EPYC).", "r²SCAN+U relaxation, 3 runs (spin-polarised): from 13 s (12 atoms, 80 k-points, 7 steps) to 19 s (6 atoms, 576 k-points, 10 steps) on 16 vCPUs (AMD EPYC), summing to 49 s.", "r²SCAN+U relaxation (6 atoms, 300 k-points, spin-polarised, 8 steps): 28 s on 4 vCPUs (AMD EPYC).", "r²SCAN+U single point with band energies, 3 runs (12 atoms, 320 k-points, spin-polarised): from 9 s (bands at 23 k-points) to 19 s (bands at 198 k-points) on 16 vCPUs (AMD EPYC), summing to 40 s.", "Together these used 58 vCPU-minutes."]}}